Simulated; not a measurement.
{"formula": "MgHfIrAl", "space_group": "F-43m", "property": "dielectric response", "method": {"name": "r²SCAN perturbation theory, at 0 K", "program": "dft"}, "notes": ["In our tests on crystals that have gaps under 1.5 eV and no Pb or Bi, the electronic permittivity was up to 40% off.", "The indices and the reflectance, at normal incidence, hold well below the gap and above the vibrations, and the polarisability is by Clausius and Mossotti's relation.", "The listed frequencies are harmonic, at Γ and transverse, with each degenerate set given once. Stability away from Γ wasn't calculated.", "The static permittivity is for a cell that keeps its shape, so it leaves out any part from a piezoelectric strain.", "The values leave out spin–orbit coupling.", "The remaining notes are on the crystal's structure and ground state.", "In an intermetallic compound, boride, carbide or silicide of a transition metal, the gap in r²SCAN can be too wide as well as too narrow."], "caution": "Some of these results are doubtful; see the notes after them.", "structure": {"cell": {"a": 6.387}, "sites": [["Mg", "4a", 0, 0, 0], ["Hf", "4c", 0.25, 0.25, 0.25], ["Ir", "4b", 0.5, 0.5, 0.5], ["Al", "4d", 0.75, 0.75, 0.75]], "relaxed_in": "r²SCAN", "starting_structure": "a calculated one from the Open Quantum Materials Database"}, "values": {"static_permittivity": 33.2, "electronic_permittivity": 16.4, "ionic_permittivity": 16.8, "refractive_index": 4.05, "principal_refractive_indices": [4.051, 4.051, 4.051], "birefringence": 0.0, "reflectance_below_the_gap": 0.365, "electronic_polarisability_Å3_per_formula_unit": 13.0, "static_permittivity_tensor": [[33.2, 0, 0], [0, 33.2, 0], [0, 0, 33.2]], "electronic_permittivity_tensor": [[16.4, 0, 0], [0, 16.4, 0], [0, 0, 16.4]], "born_charges_e": [{"site": "Mg", "mean": 2.27}, {"site": "Hf", "mean": 2.17}, {"site": "Ir", "mean": -6.2}, {"site": "Al", "mean": 1.77}], "infrared_active_frequencies_cm-1": [140, 232, 342], "permittivity_that_each_adds": [14.4, 2.27, 0.11], "other_optical_frequencies_cm-1": [], "highest_polar_longitudinal_frequency_cm-1": 343}, "ground_state": {"method": "r²SCAN", "program": "dft", "energy_above_hull_meV_per_atom": 56, "magnetic_order": "none"}, "notes_on_the_results": {"notes": ["The k-mesh may be coarse for the vibrations. It wasn't refined further, since a small error in their forces would change the static permittivity by under 4%.", "Of the 16.8 that the ions add to the mean permittivity, 14.4 comes from the vibration at 140 cm⁻¹ (kinetic energy 54% Ir and 35% Hf) and 2.27 from that at 232 cm⁻¹ (60% Al, 20% Hf and 20% Mg). The polar vibrations' mean frequency, weighted by what each adds and taken over inverse squares, is 147 cm⁻¹.", "The lowest optical vibration's kinetic energy is 54% Ir and 35% Hf, and the highest one's 66% Mg and 31% Al."], "on_the_method": {"known_error": "In our tests against measurements, in r²SCAN, electronic permittivities over 5, in transition metals' compounds, were typically 16% too high (12 crystals), and static ones from 20 to 40 were 16% off (20, mostly measured at room temperature)."}}, "run_times": {"this_property": ["r²SCAN DFPT Γ-point phonons, permittivity and Born charges with their ground state (4 atoms, 6×6×6 k-mesh, further k-points of its own for the field's response): 23 s on 4 vCPUs (Intel Xeon)."]}}